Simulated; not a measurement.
{"formula": "SrMoN3", "space_group": "P1", "property": "point defect", "of": {"defect": "Mo vacancy", "site": ["Mo", "1a", 0.4763, 0.5125, 0.984]}, "method": {"name": "HSE06 supercell at one k-point, with the atoms held where r²SCAN left them after a search in PBEsol, and corrected for its size", "program": "VASP 6.6.1, with our DFT code for the band gap and the permittivities, and pydefect 0.10.1 for the correction"}, "notes": ["VASP then ran HSE06 on six of the defect's structures and on the perfect cell, with the atoms held. Those are the states that were stable in r²SCAN or might become so, and the hybrid hasn't tested any other charge. The valence-band top is the perfect cell's highest level, moved by r²SCAN's step from its k-point to the true top, and the gap of 1.4 eV is HSE06's by our DFT code.", "Each charge's spin was chosen at a k-point that splits degenerate levels, and in PBEsol unless another came close there, so a higher one may be the true one. Only the nearest neighbours are listed, so longer bonds may be left out."], "caution": "Some of these results are doubtful; see the notes after them.", "values": {"host_band_gap_eV": 1.42, "stable_charges": [3, 2, 1, 0], "further_charges_may_be_stable": true, "transition_levels": [{"charges": "+3/+2", "above_valence_band_eV": 0.55, "below_conduction_band_eV": 0.88}, {"charges": "+2/+1", "above_valence_band_eV": 1.05, "below_conduction_band_eV": 0.37}, {"charges": "+1/0", "above_valence_band_eV": null, "below_conduction_band_eV": null}]}, "structure": {"cell": {"a": 3.665, "b": 6.319, "c": 6.616, "alpha": 109.94, "beta": 96.42, "gamma": 90.7}, "sites": [["Sr", "1a", 0, 0, 0], ["Sr", "1a", 0.0637, 0.5366, 0.4672], ["Mo", "1a", 0.4763, 0.5125, 0.984], ["Mo", "1a", 0.5392, 0.037, 0.4802], ["N", "1a", 0.0642, 0.1056, 0.4229], ["N", "1a", 0.5127, 0.337, 0.1422], ["N", "1a", 0.5221, 0.8096, 0.1673], ["N", "1a", 0.5531, 0.8701, 0.6455], ["N", "1a", 0.6517, 0.3822, 0.6819], ["N", "1a", 0.9462, 0.4907, 0.8427]], "relaxed_in": "r²SCAN", "starting_structure": "a calculated one from the Alexandria database"}, "ground_state": {"method": "r²SCAN", "program": "our DFT code", "energy_above_hull_meV_per_atom": 54, "magnetic_order": "none"}, "notes_on_the_results": {"notes": ["Charges from +4 to −4 were calculated, in a supercell of 60 atoms whose images lie 9.7 Å apart. There, at one mean-value k-point, away from Γ, VASP relaxed 32 defect structures with PBEsol, and then, with r²SCAN, the best at each charge that the defect held. A relaxation stops, often at its first step in the second functional, once it is predicted to gain under 4 meV more in the first or 8 meV in the second, and that gain is counted. One that runs out of steps may have up to 50 meV left. The size correction (after Kumagai and Oba) uses a static permittivity of 13 to 22 by axis. Of two sites it is on the one that is lowest at a charge of 0, by 2.23 eV in PBEsol. Its other charges were started only there, and on another site its levels may differ.", "A carrier is widely spread in the hybrid. In so small a cell its exchange with itself and the size correction then make its level too deep, so that isn't settled.", "As the Fermi level rises through the gap, the defect's charge goes from +3 to +2, then +1, then 0. (+3/+2) lies 0.55 eV above the valence-band top and 0.88 eV below the conduction-band bottom. (+2/+1) lies 1.05 eV above the valence-band top and 0.37 eV below the conduction-band bottom. (+1/0) isn't settled, and came out 1.37 eV above the valence-band top and 0.05 eV below the conduction-band bottom. No negative state was found to be stable in the gap (though the crossing (0/−1) lies only 0.11 eV inside the conduction band).", "Counting from the valence-band top, the study from r²SCAN's energies, in the same gap, has (+4/+3) at 0.06 eV; (+3/+2) at 0.56 eV; (+2/+1) at 0.88 eV; (+1/0) at 1.41 eV.", "At a charge of 0, with two unpaired electrons and 59% of the atoms' spin on two N and two Mo, one N atom nearby moves 1.0 Å towards the site, and then has 1 N at 1.15 Å, while one other N atom moves 0.9 Å towards the site. At a charge of +1, with one unpaired electron and 54% of the atoms' spin on two N and one Mo, one N atom nearby moves 1.0 Å towards the site, and then has 1 N at 1.14 Å, while one other N atom moves 1.0 Å towards the site. At a charge of +2, with two unpaired electrons and 65% of the atoms' spin on four N, one N atom nearby moves 1.0 Å towards the site, and then has 1 N at 1.13 Å, while one other N atom moves 1.0 Å towards the site. At a charge of +3, with one unpaired electron and 67% of the atoms' spin on four N and two Mo, one N atom nearby moves 1.7 Å, into the empty site, and then has 1 N at 1.13 Å.", "At a charge of 0, HSE06 leaves a force of 2.5 eV/Å, net of any in the perfect cell, on an atom, so that state might gain up to some tenths of an eV by relaxing. At a charge of 0 a carrier has a wide orbital, which in so small a cell gains up to 0.15 eV too much by exchange with itself, so it may be bound that much less.", "The study in r²SCAN has these doubts, which the hybrid hasn't tested. Two or more of the vacancy's holes can bond the anions around it in many ways, and the search began from few of those. In our tests on cations' vacancies a wider one lowered some states by over 1 eV, and changed the stable charges of 25 of 38, mostly by adding a positive one low in the gap. So at the charges that hold that many holes the energy may be too high, and a stable charge or a level may be missing or wrong.", "In r²SCAN another spin lay about as low at a charge of +2 and 0. The hybrid wasn't run with that spin, so such a charge may be more stable than it seems here.", "The remaining notes are on the crystal's structure and ground state.", "Learned potentials relaxed some other structures of this formula and put them higher, and DFT didn't calculate them, so one may still be lower.", "At its size, the gap in r²SCAN is typically 20 to 40% too narrow, by our tests, and can be under half the real one."], "on_the_method": {"known_error": "This sort of defect wasn't checked systematically, but donors' levels deeper than 0.1 eV were 0.3 eV from measured ones on average, and anion vacancies' 0.5 eV."}}, "run_times": {"this_property": ["Our DFT code, r²SCAN single point (10 atoms, 60 k-points): 8 s on 4 vCPUs (AMD EPYC).", "Our DFT code, HSE06 single point with band energies (10 atoms, 128 k-points, bands at 4 k-points): 2.5 min on 16 vCPUs (AMD EPYC).", "Our DFT code, r²SCAN single point with band energies (10 atoms, 128 k-points, bands at 4 k-points): 14 s on 4 vCPUs (AMD EPYC).", "Our DFT code, r²SCAN DFPT Γ-point phonons, permittivity and Born charges with their ground state (10 atoms, 180 k-points, further k-points of its own for the field's response): 71 s on 16 vCPUs (AMD EPYC).", "pydefect, finite-size charge corrections, 45 runs: 2 to 4 s each on 4 vCPUs, summing to 1.8 min.", "Its runs, timed or not, include those on the perfect crystal, and the semilocal search for the defect's structures."]}}